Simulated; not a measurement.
{"conductor": "RuSi (CsCl type)", "space_group": "Pm-3m (221)", "shape": "a free-standing (100) film with both faces ending in Si", "atoms_in_the_bare_cut's_repeat": "Ru10Si11", "nominal_thickness_nm_at_r²SCAN's_lattice": 3.06, "series": ["The (100) films of RuSi (CsCl type) with both faces ending in Si", "Conductors' bare films of about 3 nm in thickness"], "about": "The ballistic conductance counts the channels that are open along the current, with the atoms at rest. It's the most that this perfect periodic structure could pass, with ideal contacts, and isn't a resistivity: a real line conducts far less once it's longer than a mean free path, and roughness can scatter its surface's states most.", "method": "Plane-wave PAW DFT in VASP, in r²SCAN, PBEsol, RPBE and PBEsol+SOC, at 450 eV, with the datasets Si and Ru_pv, about 15 Å of vacuum and no dipole correction. The structure is r²SCAN's, and in PBEsol and RPBE it's scaled evenly to that method's own bulk volume, without being relaxed again. PBEsol+SOC adds spin–orbit coupling to PBEsol's converged potential, without further self-consistency. The self-consistent run, which gives the work function, has a Gaussian smearing of 0.06 eV, and k-points that span 60 Å or more. In its fixed potential we took the bands and their slopes at 376 k-points in r²SCAN, on a mesh that is 2 times as fine near the Fermi level. Our own script then continued each level linearly across its cell of that mesh, found the chemical potential at 300 K, and averaged the number of open channels over the electrons' energies. The bulk's values are calculated likewise, along the same direction. The nominal thickness is that of a layer that holds the conductor's atoms at the bulk's mean volume for an atom. The excess energy is at 0 K, over as much of the bulk crystal as its atoms make, with the rest as diamond Si. That is a lower bound, as the conductor may form a richer compound before it can stand beside that element. 1 fΩ m² is 10⁻¹⁵ Ω m², and one quantum is 77.5 µS.", "structure_found_by": "It's a flat cut through the crystal. It keeps r²SCAN's bulk lattice along its plane, in the shortest repeat. PBEsol relaxed all its atoms, both as cut and from a shaken start with no symmetry. The shaken one ended no lower, to within 7 meV, so r²SCAN then relaxed the other. Longer repeats and other packings weren't searched, so it needn't be the lowest form, and a real film might reconstruct or break up. r²SCAN's relaxation has 0.1 eV of smearing, and k-points that span 40 Å or more. With those it also tried a start with parallel moments and one with mixed signs. No moment of 0.1 μB stayed that lowers the cell by 3 meV, so the final runs start with no spin.", "tests": "Our sums gave free electrons' exact conductance within 1% in one, two and three dimensions, but they can miscount at a node or a small gap, usually upwards, unless the mesh there is very fine. Several metals' bulk conductances are within about 1% of those that a second code, our DFT code, gave by another method, and CoSi's and CuAl2's within 3%. A finer mesh moved most tested bulks' by at most about 1%. In seven films, of Cu, Ru, Mo, NiAl, MoP, CoSi and NbAs, a cutoff of 600 eV, 5 Å more vacuum, denser k-points or a finer mesh for the bands moved r²SCAN's conductance by at most 1.1%, its excess energy by 0.4% and its work function by 0.03 eV (0.7%). ", "lab_check": "The conductance hasn't been checked against measurements. The work functions missed our check, on 24 clean faces of ten elements, in films of 1.5 nm or more, against Derry, Kern and Worth's recommended values (as arXiv:1902.07811 quotes them). On average r²SCAN's were 0.28 eV (5.9%) off, PBEsol's 0.20 eV (4.2%) and RPBE's 0.41 eV (8.7%), mostly too low, where our mark was 5%. Their changes between faces were 38 to 43% off, against a mark of 35%, though about 89% had the right sign.", "results": {"r²SCAN": {"ballistic_conductance_along": {"[010]": {"in_quanta_of_2e2_over_h_per_nm_of_width": 19.1, "per_area_of_the_cross_section_per_fOhm_m2": 0.484, "the_bulk's_per_fOhm_m2": 0.433, "over_the_bulk's": 1.12, "quanta_with_the_chemical_potential_shifted_by_eV": {"-0.2": 20.6, "-0.1": 20.2, "+0.1": 17.9, "+0.2": 17.2}, "conductivity_over_the_bulk's_if_all_states_had_one_lifetime": 0.695}, "[011]": {"in_quanta_of_2e2_over_h_per_nm_of_width": 18.8, "per_area_of_the_cross_section_per_fOhm_m2": 0.475, "the_bulk's_per_fOhm_m2": 0.431, "over_the_bulk's": 1.1, "quanta_with_the_chemical_potential_shifted_by_eV": {"-0.2": 20.5, "-0.1": 19.6, "+0.1": 17.3, "+0.2": 16.7}, "conductivity_over_the_bulk's_if_all_states_had_one_lifetime": 0.695}}, "density_of_states_at_the_chemical_potential_per_eV_and_atom_of_the_conductor": 0.25, "the_bulk's_density_of_states": 0.118, "work_function_eV": 5.56, "excess_energy_eV_per_atom": 0.117, "excess_energy_per_nominal_surface_J_m2": 2.31}, "PBEsol": {"lengths_scaled_by": 0.9982, "ballistic_conductance_along": {"[010]": {"in_quanta_of_2e2_over_h_per_nm_of_width": 19.3, "per_area_of_the_cross_section_per_fOhm_m2": 0.488, "the_bulk's_per_fOhm_m2": 0.455, "over_the_bulk's": 1.07, "quanta_with_the_chemical_potential_shifted_by_eV": {"-0.2": 21.3, "-0.1": 20.6, "+0.1": 18.5, "+0.2": 17.9}, "conductivity_over_the_bulk's_if_all_states_had_one_lifetime": 0.664}, "[011]": {"in_quanta_of_2e2_over_h_per_nm_of_width": 18.6, "per_area_of_the_cross_section_per_fOhm_m2": 0.473, "the_bulk's_per_fOhm_m2": 0.451, "over_the_bulk's": 1.05, "quanta_with_the_chemical_potential_shifted_by_eV": {"-0.2": 21.4, "-0.1": 20.1, "+0.1": 17.9, "+0.2": 17.4}, "conductivity_over_the_bulk's_if_all_states_had_one_lifetime": 0.664}}, "density_of_states_at_the_chemical_potential_per_eV_and_atom_of_the_conductor": 0.266, "the_bulk's_density_of_states": 0.129, "work_function_eV": 5.45, "excess_energy_eV_per_atom": 0.11, "excess_energy_per_nominal_surface_J_m2": 2.19}, "RPBE": {"lengths_scaled_by": 1.011, "ballistic_conductance_along": {"[010]": {"in_quanta_of_2e2_over_h_per_nm_of_width": 19.7, "per_area_of_the_cross_section_per_fOhm_m2": 0.494, "the_bulk's_per_fOhm_m2": 0.444, "over_the_bulk's": 1.11, "quanta_with_the_chemical_potential_shifted_by_eV": {"-0.2": 20.7, "-0.1": 20.7, "+0.1": 18.8, "+0.2": 18.8}, "conductivity_over_the_bulk's_if_all_states_had_one_lifetime": 0.687}, "[011]": {"in_quanta_of_2e2_over_h_per_nm_of_width": 19.0, "per_area_of_the_cross_section_per_fOhm_m2": 0.475, "the_bulk's_per_fOhm_m2": 0.441, "over_the_bulk's": 1.08, "quanta_with_the_chemical_potential_shifted_by_eV": {"-0.2": 21.0, "-0.1": 20.2, "+0.1": 18.1, "+0.2": 18.3}, "conductivity_over_the_bulk's_if_all_states_had_one_lifetime": 0.687}}, "density_of_states_at_the_chemical_potential_per_eV_and_atom_of_the_conductor": 0.289, "the_bulk's_density_of_states": 0.135, "work_function_eV": 5.29, "excess_energy_eV_per_atom": 0.098, "excess_energy_per_nominal_surface_J_m2": 1.91}, "PBEsol+SOC": {"lengths_scaled_by": 0.9982, "ballistic_conductance_along": {"[010]": {"in_quanta_of_2e2_over_h_per_nm_of_width": 18.8, "per_area_of_the_cross_section_per_fOhm_m2": 0.477, "the_bulk's_per_fOhm_m2": 0.439, "over_the_bulk's": 1.09, "quanta_with_the_chemical_potential_shifted_by_eV": {"-0.2": 20.9, "-0.1": 20.2, "+0.1": 17.8, "+0.2": 17.3}, "conductivity_over_the_bulk's_if_all_states_had_one_lifetime": 0.669}, "[011]": {"in_quanta_of_2e2_over_h_per_nm_of_width": 18.1, "per_area_of_the_cross_section_per_fOhm_m2": 0.459, "the_bulk's_per_fOhm_m2": 0.431, "over_the_bulk's": 1.07, "quanta_with_the_chemical_potential_shifted_by_eV": {"-0.2": 20.8, "-0.1": 19.6, "+0.1": 17.1, "+0.2": 16.5}, "conductivity_over_the_bulk's_if_all_states_had_one_lifetime": 0.669}}, "density_of_states_at_the_chemical_potential_per_eV_and_atom_of_the_conductor": 0.265, "the_bulk's_density_of_states": 0.129}}, "agreement_on_the_conductance_per_area": {"[010]": {"range_across_methods_as_percent_of_their_mean": 3, "it_is": "above the bulk's in every method"}, "[011]": {"range_across_methods_as_percent_of_their_mean": 3, "it_is": "above the bulk's in every method"}}, "inside_the_film": {"about": "In r²SCAN. The shares of the conductance along [010] weigh each state by its projections on the atoms' spheres, which favour d orbitals.", "layers": 21, "spacings_of_the_top_layers_in_the_bulk_and_here_A": [[1.458, 1.565], [1.458, 1.381], [1.458, 1.523]], "percent_of_the_conductance_by_layer_from_the_top": [["Si", 8.3], ["Ru", 13.5], ["Si", 1.6], ["Ru", 6.9], ["Si", 2.0], ["Ru", 4.5], ["Si", 1.9], ["Ru", 4.2], ["Si", 2.0], ["Ru", 4.2], ["Si", 1.8], ["Ru", 4.2], ["Si", 2.0], ["Ru", 4.2], ["Si", 1.9], ["Ru", 4.5], ["Si", 2.0], ["Ru", 6.9], ["Si", 1.6], ["Ru", 13.5], ["Si", 8.3]], "surface_states": {"about": "States with over three quarters of their weight within 5 Å of the outermost atoms. We haven't tested which of them are topological.", "percent_of_the_conductance": 42, "percent_of_the_atoms_that_lie_there": 38}}, "structure_in_r²SCAN": {"repeat_A": [[2.9158, 0.0, 0.0], [0.0, 2.9158, 0.0]], "currents'_directions": {"[010]": [1.0, 0.0, 0.0], "[011]": [0.707, 0.707, 0.0]}, "atoms_A": [["Si", 1.458, 1.458, 7.442], ["Ru", 2.916, 2.916, 9.007], ["Si", 1.458, 1.458, 10.388], ["Ru", 2.916, 2.916, 11.911], ["Si", 1.458, 1.458, 13.333], ["Ru", 2.916, 2.916, 14.819], ["Si", 1.458, 1.458, 16.255], ["Ru", 2.916, 2.916, 17.732], ["Si", 1.458, 1.458, 19.179], ["Ru", 2.916, 2.916, 20.643], ["Si", 1.458, 1.458, 22.1], ["Ru", 2.916, 2.916, 23.557], ["Si", 1.458, 1.458, 25.021], ["Ru", 2.916, 2.916, 26.468], ["Si", 1.458, 1.458, 27.945], ["Ru", 2.916, 2.916, 29.381], ["Si", 1.458, 1.458, 30.867], ["Ru", 2.916, 2.916, 32.289], ["Si", 1.458, 1.458, 33.812], ["Ru", 2.916, 2.916, 35.193], ["Si", 1.458, 1.458, 36.758]]}, "run_times": ["r²SCAN relaxation of a bulk crystal, in VASP, 4 runs (2 atoms): 12 to 34 s each on 16 vCPUs (AMD EPYC, Intel Xeon).", "r²SCAN bands of a bulk crystal, in VASP (2 atoms): 191 s on 16 vCPUs (AMD EPYC).", "PBEsol relaxation of a bulk crystal, in VASP, 4 runs (2 atoms): 5 to 14 s each on 16 vCPUs (Intel Xeon).", "PBEsol bands of a bulk crystal, in VASP (2 atoms): 105 s on 16 vCPUs (Intel Xeon).", "RPBE relaxation of a bulk crystal, in VASP, 4 runs (2 atoms): 9 to 12 s each on 16 vCPUs (AMD EPYC, Intel Xeon).", "RPBE bands of a bulk crystal, in VASP (2 atoms): 84 s on 16 vCPUs (Intel Xeon).", "PBEsol bands with spin–orbit coupling of a bulk crystal, in VASP (2 atoms): 659 s on 16 vCPUs (AMD EPYC).", "PBEsol relaxation of a film, in VASP, 2 runs (21 atoms): 284 to 1,417 s each on 16 vCPUs (AMD EPYC).", "r²SCAN relaxation of a film, in VASP (21 atoms): 1,313 s on 16 vCPUs (AMD EPYC).", "r²SCAN single point of a film, in VASP, 2 runs (21 atoms): 2,082 to 2,758 s each on 16 vCPUs (AMD EPYC).", "r²SCAN bands of a film, in VASP (21 atoms): 4,901 s on 16 vCPUs (AMD EPYC).", "r²SCAN single point of a bulk crystal, in VASP, 2 runs (2 atoms): 27 to 73 s each on 16 vCPUs (AMD EPYC).", "PBEsol bands of a film, in VASP (21 atoms): 1,971 s on 16 vCPUs (AMD EPYC).", "PBEsol single point of a bulk crystal, in VASP, 2 runs (2 atoms): 9 to 26 s each on 16 vCPUs (AMD EPYC, Intel Xeon).", "RPBE bands of a film, in VASP (21 atoms): 3,084 s on 16 vCPUs (AMD EPYC).", "RPBE single point of a bulk crystal, in VASP, 2 runs (2 atoms): 9 to 21 s each on 16 vCPUs (AMD EPYC).", "PBEsol bands with spin–orbit coupling of a film, in VASP (21 atoms): 17,245 s on 16 vCPUs (AMD EPYC)."]}